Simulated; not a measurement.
{"step": "CN* → C* + N*", "face": "CoSi(100)", "about": "Part of a network of reactions for the thermal atomic layer deposition of CoSi on itself. The slab was cut from the crystal at rev-vdW-DF2's lattice (a = 4.419 Å), and is 7.5 Å thick, with its lowest 50% of atoms held and Co and Si outermost. In rev-vdW-DF2 it had the lowest surface energy, by only 1 to 3%, of 29 endings of 6 low-index faces that aren't polar, each in its smallest cell, at chemical potentials midway between those of the film's equilibria with its two neighbouring solids. In rev-vdW-DF2's tests of this slab with Cl, CO and an adatom, a finer k-mesh than the energies' moved an energy of adsorption by up to 0.008 eV (0.5%), a wider cell (where the site was the same) by 0.005 eV (0.3%), and more held layers by 0.01 eV (0.7%), where the percentages are of those energies' mean size. The clean slab has no moment in rev-vdW-DF2, but r²SCAN+rVV10 has a magnetic state that is 20 meV an atom lower, which isn't used.", "method": "Plane-wave PAW DFT in our DFT code. rev-vdW-DF2 made the structures and vibrations, from starts that learned potentials proposed, and r²SCAN+rVV10, optB88-vdW and RPBE are single points on those structures. optB88-vdW is close kin to rev-vdW-DF2, so their agreement shows little, and RPBE has no dispersion, so it binds large fragments too weakly. A star marks what is adsorbed. Each fragment is alone in its cell on a clean face, where a film that grows is crowded and rough. Energies are electronic, with no zero-point energy unless they say so. The slab is Co48Si48, with its lowest 48 atoms held, in a cell of 1.17 nm² by 22.5 Å, with a dipole correction. Its k-mesh is 2×2 shifted for structures and 3×3 for energies, which are extrapolated from a Gaussian smearing of 0.2 eV. Each energy had a search for lower electronic states. rev-vdW-DF2's also tested for a magnet, and the other methods have spin only where it found one. Wavenumbers are with the slab held still, so by the reduced mass the stretch of a bond to one of its atoms is too low, by up to about half where that atom is much the lighter. Reactants and products are each at their lowest found, and apart, from runs that aren't among those timed here. Atoms count as bonded within 1.22 times the sum of their covalent radii plus 0.1 Å, and hollows of different stacking aren't told apart.", "search": "The learned potential PET-MAD began 18 scans and 40 guesses with the bonds half made, and refined the lowest, which it also tried at 24 other places. Another learned potential climbed from 32 copies of the lowest tops. DFT tried 3 of the lowest paths, and a lower one may exist. Moves between sites and conformers are taken to be faster than the step. One calculator jumped between all these structures, which is the likely cause of any warning on its trajectory's energy.", "known_errors": ["Against 15 barriers of small molecules on Ru, Rh, Ir and NiAl, derived from measurements (three are those of functionals that match molecular beams, one of them RPBE), the mean absolute error was 0.41 eV (46% of the mean size) in rev-vdW-DF2, 0.50 (55%) in r²SCAN+rVV10, 0.35 (39%) in optB88-vdW and 0.16 (18%) in RPBE. On average rev-vdW-DF2 put the 7 from the gas 0.56 eV (77%) too low, the 5 splittings on the surface 0.29 eV (31%) too low and the 3 recombinations 0.28 eV (22%) too high. In rev-vdW-DF2, 29 differences between them of over 0.2 eV (0.87 on average) were 58% off, and 86% had the right sign. So rev-vdW-DF2 missed our pass mark (0.2 eV and 25%, with differences under 50% off and 85% right in sign). RPBE met it. Trends between faces are barely tested. No measured case had a halogen, a precursor or a large ligand, or was on Mo or a silicide.", "A random 162 steps were searched again on PET-MAD alone, about three times as hard and from another seed. In rev-vdW-DF2 its top was over 0.1 eV lower (about 14% of a typical barrier) in 24, and that much higher in 11. Only 10 of the lower ones were converged saddles that lead to the products, and those were at most 0.5 eV lower.", "As a test of the program alone, VASP made r²SCAN+rVV10 single points on the same structures for 1099 steps of smaller fragments without spin. Its barriers differed from our DFT code's by a mean 0.004 eV (0.6% of their mean size), and by at most 0.03."], "outcome": "The top is a saddle that was converged on DFT's forces, with a negative curvature along its mode. DFT relaxations from its two sides gave the structures before and after it. Those could stop at 0.05 eV/Å, so either may be a shelf and no true minimum.", "top_above_the_reactants_eV": {"rev-vdW-DF2": 2.27, "r²SCAN+rVV10": 2.36, "optB88-vdW": 2.36, "RPBE": 2.55, "range": "0.28 eV, 12% of their mean size (0.09 eV without RPBE)"}, "reaction_energy_eV": {"rev-vdW-DF2": 1.06, "r²SCAN+rVV10": 1.07, "optB88-vdW": 1.01, "RPBE": 1.53, "range": "0.52 eV, 45% of their mean size (0.06 eV without RPBE)", "signs": "agree"}, "rates": {"about": "By transition-state theory, at kT/h over the highest in free energy of the top and the two sides, with no tunnelling, diffusion or count of equivalent paths. Where two fragments meet, a constant is per site, and is to be multiplied by both coverages. The adsorbate's atoms vibrate harmonically on a rigid slab, with imaginary modes and those under 50 cm⁻¹ raised to that, which understates the entropy of what is loosely bound.", "°C": [200, 300, 400], "forward": {"rev-vdW-DF2_zero_point_change_to_the_top_eV": -0.07, "rev-vdW-DF2_prefactor_over_the_top_at_300_°C_per_s": "3.3e+12", "log10_rate_constant_per_s": {"rev-vdW-DF2": [-10.9, -6.8, -3.9], "r²SCAN+rVV10": [-11.9, -7.6, -4.6], "optB88-vdW": [-11.9, -7.6, -4.6], "RPBE": [-13.9, -9.3, -6.0], "range": [3.0, 2.5, 2.1], "range_without_RPBE": [1.0, 0.8, 0.7]}}, "backward": {"rev-vdW-DF2_zero_point_change_to_the_top_eV": -0.05, "rev-vdW-DF2_prefactor_over_the_top_at_300_°C_per_s": "7.6e+12", "log10_rate_constant_per_s": {"rev-vdW-DF2": [0.5, 2.7, 4.2], "r²SCAN+rVV10": [-0.4, 1.9, 3.6], "optB88-vdW": [-1.0, 1.4, 3.2], "RPBE": [2.5, 4.3, 5.6], "range": [3.5, 2.9, 2.4], "range_without_RPBE": [1.5, 1.3, 1.0]}}}, "in_rev-vdW-DF2": {"apart": {"CN*": "C to 1 Co and 1 Si; N to 1 Si", "C*": "C to 3 Co and 2 Si", "N*": "N to 1 Co and 2 Si"}, "along_the_path": {"before": {"eV_against_the_top_on_the_structures_mesh": -2.04, "parting_C1–N2_Å": 1.24, "bonded": "C to 2 Co and 1 Si; N to 1 Co and 1 Si"}, "top": {"eV_against_the_top_on_the_structures_mesh": 0.0, "parting_C1–N2_Å": 2.03, "bonded": "C to 2 Co and 2 Si; N to 1 Co and 2 Si"}, "after": {"eV_against_the_top_on_the_structures_mesh": -0.54, "parting_C1–N2_Å": 2.82, "bonded": "C to 2 Co and 2 Si; N to 1 Co and 2 Si"}}, "at_the_top": {"bonds_to_the_slab_Å": {"C1–Co(s)": [1.8, 1.84], "C1–Si(s)": [2.04, 2.27], "N2–Si(s)": [1.77, 1.97], "N2–Co(s)": [1.89]}, "bader_charge_e": -2.37, "bader_charges_e": {"C1": -0.85, "N2": -1.53}, "work_function_eV": {"clean": 4.79, "with_it": 5.07}, "d_band_centre_of_the_bonded_atoms_when_clean_eV": -1.15, "largest_move_of_a_slab_atom_Å": 0.16, "wavenumbers_cm-1": "361i 273 439 481 580 596", "structure_Å": "C1 0.00 0.00 0.56; N2 1.13 1.64 0.94; Co(s) 0.94 -0.62 -0.89; Si(s) -0.15 1.71 -0.55; Si(s) -0.68 -2.10 0.06; Co(s) -1.71 0.08 0.00; Si(s) 2.52 0.99 0.06; Co(s) 1.38 3.27 0.02"}}, "notes_on_the_results": {"doubts": ["C* moves an atom of the slab by 0.83 Å, so it doesn't simply lie on the face as that was cut.", "N* has a moment, but r²SCAN+rVV10 would make the whole slab a magnet. So that method ran without spin, and its energy includes rev-vdW-DF2's change with spin, of -0.01 eV."]}, "run_times": ["a search for a fragment's poses with the learned potential PET-MAD (98 atoms): 203 s on 16 vCPUs (AMD EPYC).", "a search for a step's saddles with the learned potential PET-MAD (98 atoms): 1,118 s on 16 vCPUs (AMD EPYC).", "rev-vdW-DF2 search for a saddle and its ends in our DFT code, with the learned potential PET-MAD choosing the steps (98 atoms): 1,150 s on 16 vCPUs (AMD EPYC).", "rev-vdW-DF2 relaxation of a slab in our DFT code (96 atoms): 26 s on 16 vCPUs (AMD EPYC).", "rev-vdW-DF2 single point on a slab in our DFT code, with a search for lower electronic states, 3 runs (96 to 98 atoms): 20 to 572 s each on 16 vCPUs (AMD EPYC).", "r²SCAN+rVV10 single point on a slab in our DFT code, with a search for lower electronic states, 2 runs (96 to 98 atoms): 140 to 221 s each on 16 vCPUs (AMD EPYC).", "optB88-vdW single point on a slab in our DFT code, with a search for lower electronic states, 2 runs (96 to 98 atoms): 38 to 82 s each on 16 vCPUs (AMD EPYC).", "RPBE single point on a slab in our DFT code, with a search for lower electronic states, 2 runs (96 to 98 atoms): 33 to 59 s each on 16 vCPUs (AMD EPYC).", "searches for saddles and their ends with a learned potential, and not DFT (98 atoms): 17 s on one shared H100.", "rev-vdW-DF2 force constants of an adsorbate by finite differences in our DFT code (98 atoms): 196 s on 16 vCPUs (AMD EPYC)."]}